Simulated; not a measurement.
{"formula": "BN", "space_group": "P6_3/mmc", "property": "a dopant's or impurity's charge states, levels and formation energy", "of": {"defect": "interstitial Li"}, "series": ["Guests between the atoms in BN (P6_3/mmc)", "Li between the atoms in different crystals"], "results": {"r²SCAN+rVV10": {"method": {"name": "r²SCAN+rVV10 supercell at one k-point, searched from several starting structures in PBEsol, corrected for its size, and set against HSE06's band edges, with the energies of the states that are stable or nearly so from a larger supercell of 200 atoms", "program": "VASP 6.6.1 for the supercells and the alignment of the band edges, and our DFT code for the host's permittivities, gap in HSE06 and competing phases, with our own scripts for the search, the relaxations and the size correction", "known_error": "As it's run here, against 10 measured levels of interstitials (all in Si or Ge), this method was 0.08 eV off on average, or 7% of the gap (18% at worst), where guessing mid-gap is 27% off. Any that it didn't find in the gap (2) count as at its edge. That passed our mark. The tests of the method as it's run here weren't blind: the calculation, and our rules for which values count, were refined after results on those cases had been seen, though nothing was fitted to them. Formation energies were checked only for 8 interstitial 3d metals in Si, and were 0.43 eV (16%) from measured ones on average, and mostly too low.", "formation_energies": "They are VASP's, all lowered by 0.01 eV, which is our DFT code's difference from it on single points at a charge of +1, each with its own elements. That is because VASP's PAW files here are lighter."}, "values": {"host_band_gap_in_HSE06_eV": 5.51, "stable_charges": [1, 0], "further_charges_may_be_stable": true, "transition_levels": [{"charges": "+1/0", "above_valence_band_eV": null, "below_conduction_band_eV": null}], "formation_energy_with_fermi_level_at_valence_band_top_eV": {"+1": -2.65, "0": null}, "formation_energy_with_fermi_level_in_mid_gap_eV": 0.11, "growth_for_these_energies": {"favours_the_defect": "most", "chemical_potentials_from_elements_at_0_K_eV": {"Li": -0.18}, "in_equilibrium_with": ["solid LiB₃ from the Materials Project", "solid Li₃BN₂ from the Materials Project"]}, "unpaired_electrons": {"+1": 0, "0": 1}}, "bader_charges": {"method": "Bader's partition of r²SCAN+rVV10's density in our DFT code, on VASP's structures and spins, in units of e. They are usually much smaller than formal charges.", "by_the_cell's_charge": {"+1": {"guest": 0.89, "nearest_neighbours": [{"element": "B", "count": 6, "mean_charge": 2.29, "in_the_perfect_crystal": 2.31}, {"element": "N", "count": 6, "mean_charge": -2.32, "in_the_perfect_crystal": -2.31}]}}}, "second_code": {"method": "Our DFT code repeated the stable states in r²SCAN+rVV10 as single points on VASP's structures and spins, with its own PAW files and its own energies of the elements. It then searched each for a lower electronic state, with the spin free and the atoms held. The structures, the band edges, any change in a larger supercell and any hydrogen-like estimate are taken from the first calculation, so those aren't checked. For a localised carrier only the closed shell at its structure was repeated, since its energy is taken from that.", "formation_energy_from_the_elements_in_mid_gap": {"VASP_eV": -0.07, "dft_eV": -0.07}, "search_by_charge": {"+1": "It found no state more than 0.05 eV lower."}}}, "HSE06": {"method": {"name": "HSE06 supercell at one k-point, with the atoms relaxed from where r²SCAN+rVV10 left them after a search in PBEsol, and corrected for its size, with r²SCAN+rVV10's changes of energy in a larger supercell of 200 atoms", "program": "Our DFT code, after the semilocal runs in VASP 6.6.1, with our own scripts for the search, the relaxations and the size correction", "known_error": "As it's run here, against 9 measured levels of interstitials (all in Si or Ge), this method was 0.13 eV off on average, or 12% of the gap (28% at worst), where guessing mid-gap is 26% off. Any that it didn't find in the gap (2) count as at its edge. That missed our pass mark, since it lacked over a fifth of the levels. It gave no value for 1 more. The tests of the method as it's run here weren't blind: the calculation, and our rules for which values count, were refined after results on those cases had been seen, though nothing was fitted to them."}, "values": {"host_band_gap_eV": 5.51, "stable_charges": [1, 0], "further_charges_may_be_stable": true, "transition_levels": [{"charges": "+1/0", "above_valence_band_eV": 5.23, "below_conduction_band_eV": 0.29}], "capture_of_a_carrier": {"charge_before": 0, "captures": "hole", "zero_phonon_line_eV": 5.23, "relaxation_energy_eV": 0.95, "mean_phonon_energy_meV": 114, "huang_rhys_factor": 8.3, "classical_barrier_to_nonradiative_capture_eV": 4.83, "emission_peak_if_radiative_eV": 4.28, "emission_width_at_300_K_eV": 0.78}}}, "DD-RSH-CAM": {"method": {"name": "DD-RSH-CAM supercell at one k-point, with the atoms relaxed from where r²SCAN+rVV10 left them after a search in PBEsol, and corrected for its size, with r²SCAN+rVV10's changes of energy in a larger supercell of 200 atoms", "program": "Our DFT code, after the semilocal runs in VASP 6.6.1, with our own scripts for the search, the relaxations and the size correction", "known_error": "As it's run here, against 9 measured levels of interstitials (all in Si or Ge), this method was 0.23 eV off on average, or 20% of the gap (54% at worst), and mostly too high, where guessing mid-gap is 26% off. Any that it didn't find in the gap (2) count as at its edge. That missed our pass mark, since it lacked over a fifth of the levels. It gave no value for 1 more. The tests of the method as it's run here weren't blind: the calculation, and our rules for which values count, were refined after results on those cases had been seen, though nothing was fitted to them."}, "values": {"host_band_gap_eV": 6.73, "stable_charges": [1, 0], "further_charges_may_be_stable": true, "transition_levels": [{"charges": "+1/0", "above_valence_band_eV": 6.04, "below_conduction_band_eV": 0.69}], "capture_of_a_carrier": {"charge_before": 0, "captures": "hole", "zero_phonon_line_eV": 6.04, "relaxation_energy_eV": 1.1, "mean_phonon_energy_meV": 115, "huang_rhys_factor": 9.5, "classical_barrier_to_nonradiative_capture_eV": 5.57, "emission_peak_if_radiative_eV": 4.94, "emission_width_at_300_K_eV": 0.84}}}}, "agreement": "The functionals r²SCAN+rVV10, HSE06 and DD-RSH-CAM agree that this defect can turn positive (a donor level), and that it is stable at a charge of +1 and 0. A level counts here however deep it is, and needn't dope the crystal. Further charges may be stable in each. The one level that can be compared is (+1/0): HSE06 and DD-RSH-CAM put it 95% and 90% of the way up their gaps, and differ by 5% of the gap. Levels that aren't settled in r²SCAN+rVV10 are left out of this comparison, and may differ more. These results aren't independent: the hybrids start from r²SCAN+rVV10's structures and spins, or from each other's, and try no other charge, and r²SCAN+rVV10 takes HSE06's band edges.", "formation_energy_from_the_elements_in_mid_gap": {"about": "The guest comes from its element at 0 K, and any atom that it replaces returns to its own, so no compound limits their chemical potentials. The Fermi level is in the middle of HSE06's gap, and each method has its own lowest charge there. The elements have r²SCAN's structures and magnetic orders in each method, but for weak moments and moves worth under 0.05 eV, and any change that r²SCAN found in a larger supercell is added in each. Unless it's noted otherwise, the r²SCAN and rev-vdW-DF2 values are VASP's, shifted by our DFT code's difference from it on single points in r²SCAN. The HSE06 value comes from the same code and supercells as its levels, with no dispersion forces. The rev-vdW-DF2 value comes from single points in VASP on r²SCAN's structures and spins, at each charge within 0.5 eV of the lowest in r²SCAN. HSE06's and rev-vdW-DF2's formation energies haven't been checked against measurements.", "r²SCAN+rVV10": {"program": "VASP, shifted towards our DFT code", "charge": 1, "energy_eV": -0.07}, "HSE06": {"program": "our DFT code", "charge": 1, "energy_eV": 0.06, "by_charge_with_fermi_level_at_valence_band_top_eV": {"+1": -2.7, "0": 2.53}}, "rev-vdW-DF2": {"program": "VASP, shifted towards our DFT code", "charge": 1, "energy_eV": 0.01}, "agreement": {"on_the_sign": "too near zero to tell", "spread_eV": 0.13}}, "explaining_quantities": {"about": "These are for the first supercell, and the charges that came out stable, except those whose energy is only an estimate. Each functional relaxes from the last one's structure, and stops once it's predicted to gain under 8 meV more (16 in r²SCAN, after its first step), so distances may be a few hundredths of an Å off its own minimum, or still the last one's. One k-point can split bonds that should be equal, by as much as 6% for a soft centre in a narrow gap, and so a splitting of that size doesn't show a real distortion. A guest's move off its site may be false too. Orbitals are Kohn–Sham ones at the supercell's one k-point, which misses the band edges, and count from that functional's own valence-band top with no correction for the cell's charge, so they aren't transition levels. The nearest atoms needn't all be bonded.", "host_band_edges_on_r²SCAN+rVV10's_structure_with_the_mean_potentials_aligned": {"r²SCAN+rVV10": {"valence_band_top_eV": 0.0, "conduction_band_bottom_eV": 4.76}, "HSE06": {"valence_band_top_eV": -0.55, "conduction_band_bottom_eV": 4.96}}, "host_static_permittivity_in_r²SCAN_principal_values": [3.2, 6.3, 6.3], "r²SCAN+rVV10": {"moments_and_shares": "within VASP's atomic spheres", "by_charge": {"+1": {"no_atom_moved_in_this_functional": true, "nearest_atoms_Å": {"N": [2.23, 2.23, 2.23, 2.23, 2.23, 2.24], "B": [2.3, 2.3, 2.3, 2.31, 2.31, 2.31]}, "largest_move_of_a_host_atom_Å": 0.16, "the_cell's_moment_μB": 0, "highest_filled_orbital": {"eV": -0.15, "percent_on_the_guest": 0}, "lowest_empty_orbital": {"eV": 4.89, "percent_on_the_guest": 0}}, "0": {"is_settled": false, "nearest_atoms_Å": {"B": [2.07, 2.32, 2.33, 2.34, 2.35, 2.35], "N": [2.21, 2.25, 2.27, 2.27, 2.29, 2.32]}, "largest_move_of_a_host_atom_Å": 0.22, "percent_of_the_trapped_carrier_on_the_guest": 8}}}, "HSE06": {"moments_and_shares": "Hirshfeld's and Voronoi's, in our DFT code", "by_charge": {"+1": {"nearest_atoms_Å": {"N": [2.22, 2.22, 2.22, 2.22, 2.22, 2.23], "B": [2.29, 2.3, 2.3, 2.3, 2.3, 2.3]}, "largest_move_of_a_host_atom_Å": 0.14, "the_cell's_moment_μB": 0, "highest_filled_orbital": {"eV": -0.15, "percent_on_the_guest": 0}, "lowest_empty_orbital": {"eV": 5.66, "percent_on_the_guest": 2}}, "0": {"nearest_atoms_Å": {"B": [2.09, 2.31, 2.32, 2.33, 2.34, 2.35], "N": [2.2, 2.23, 2.26, 2.27, 2.28, 2.31]}, "largest_move_of_a_host_atom_Å": 0.21, "the_cell's_moment_μB": 1, "moment_on_the_guest_μB": 0.06, "highest_filled_orbital": {"eV": 4.83, "percent_on_the_guest": 8}, "lowest_empty_orbital": {"eV": 5.72, "percent_on_the_guest": 2}}}}, "DD-RSH-CAM": {"moments_and_shares": "Hirshfeld's and Voronoi's, in our DFT code", "by_charge": {"+1": {"nearest_atoms_Å": {"N": [2.2, 2.21, 2.21, 2.21, 2.21, 2.21], "B": [2.28, 2.28, 2.28, 2.28, 2.28, 2.28]}, "largest_move_of_a_host_atom_Å": 0.12, "the_cell's_moment_μB": 0, "highest_filled_orbital": {"eV": -0.15, "percent_on_the_guest": 0}, "lowest_empty_orbital": {"eV": 6.89, "percent_on_the_guest": 2}}, "0": {"nearest_atoms_Å": {"B": [2.08, 2.31, 2.32, 2.33, 2.33, 2.34], "N": [2.2, 2.24, 2.26, 2.26, 2.28, 2.31]}, "largest_move_of_a_host_atom_Å": 0.21, "the_cell's_moment_μB": 1, "moment_on_the_guest_μB": 0.06, "highest_filled_orbital": {"eV": 5.07, "percent_on_the_guest": 9}, "lowest_empty_orbital": {"eV": 6.96, "percent_on_the_guest": 2}}}}}, "structure": {"host": {"relaxed_in": "r²SCAN+rVV10", "relaxed_by": "our DFT code", "cell": {"a": 2.501, "c": 6.529}, "sites": [["B", "2c", "1/3", "2/3", 0.25], ["N", "2d", "1/3", "2/3", 0.75]], "starting_structure": "a measured one from the Crystallography Open Database"}, "defect_in_r²SCAN+rVV10": {"supercell_vectors_Å": [[3.751, -6.497, 6.529], [-7.502, 0.0, 6.529], [-5.001, -8.662, 0.0]], "the_16_nearest_atoms_from_the_guest_by_charge_Å": {"+1": [["N", 0.0, 1.43, -1.71], ["N", 1.24, -0.72, -1.7], ["N", -1.24, 0.71, 1.71], ["N", -1.25, -0.72, -1.71], ["N", 1.24, 0.71, 1.71], ["N", 0.0, -1.45, 1.71], ["B", 1.27, 0.73, -1.78], ["B", -1.27, 0.73, -1.78], ["B", 0.0, 1.46, 1.78], ["B", 0.0, -1.47, -1.78], ["B", -1.27, -0.74, 1.78], ["B", 1.27, -0.74, 1.78], ["B", -2.51, 1.44, 1.67], ["B", 0.0, 2.89, -1.67], ["B", 2.51, -1.45, -1.67], ["B", 2.51, 1.44, 1.68]], "0, not settled": [["B", 0.02, 1.41, 1.52], ["N", -1.24, 0.64, 1.72], ["N", 1.28, 0.64, 1.73], ["N", -1.22, -0.78, -1.74], ["N", 0.02, -1.51, 1.7], ["N", 1.27, -0.78, -1.74], ["N", 0.02, 1.38, -1.87], ["B", -1.25, -0.78, 1.79], ["B", -1.24, 0.67, -1.85], ["B", 1.3, -0.78, 1.79], ["B", 1.28, 0.67, -1.84], ["B", 0.02, -1.52, -1.8], ["B", -2.48, 1.37, 1.68], ["B", 0.02, 2.83, -1.73], ["B", 2.52, 1.37, 1.7], ["N", -2.48, 1.39, -1.76]]}}}, "notes": {"on all the methods": ["Charges from +1 to −3 were calculated, in a supercell of 96 atoms whose images lie 9.9 Å apart. There, at one mean-value k-point, away from Γ, VASP relaxed 20 defect structures with PBEsol, and then, with r²SCAN+rVV10, the best at each charge that the defect held. A relaxation stops, often at its first step in the second functional, once it is predicted to gain under 4 meV more in the first or 8 meV in the second (16 after its first step), and that gain is counted. One that runs out of steps may have up to 50 meV left. The size correction (after Kumagai and Oba) uses a static permittivity of 3.2 to 6.3 by axis. Of the structures in PBEsol, 12 began from random places, at a charge of +1. Where PBEsol left other forms near the best there, the lowest few were relaxed in r²SCAN+rVV10 too. That stage found no clearly lower state that is counted.", "Each layer's mean position in its plane was held, since in a supercell one defect can make whole layers slide, as it couldn't in a large crystal.", "Only its likeliest places and some random ones were calculated, so a lower one may have been missed.", "A guest that takes a host atom's site, and leaves that atom between the others, can count as this defect too, but the search often misses such forms. The values aren't compared with those of the two as separate defects, which may cost less.", "Only the nearest neighbours are listed, so longer bonds may be left out.", "Every value leaves out spin–orbit coupling, which in r²SCAN+rVV10 hardly changes the host's gap.", "The host was relaxed with its symmetry kept. On a coarser k-mesh that both codes took, VASP's gap with the supercell's PAW files differs from our DFT code's in HSE06 by −0.008 eV (−0.1%), and in DD-RSH-CAM by −0.008 eV (−0.1%).", "DD-RSH-CAM's share of exact exchange comes from the electronic permittivity in r²SCAN, and wasn't made self-consistent. Fitted to the screening in the random-phase approximation on r²SCAN's bands, its inverse range is 1.42 Å⁻¹.", "The search can still miss a lower structure. In 91 settled defects of a random sample, twelve further random starting structures at each charge that they held lowered the least energy at some Fermi level by over 0.1 eV in 11, in r²SCAN's first supercell. The median of those falls was 0.4 eV (17% of the gap), and the largest 1.9 eV. Counting unstable charges too, 27 of 424 states fell by over 0.1 eV. This record's values include no such further random structures.", "To scale any error here, 0.1 eV is 1.8% of this crystal's gap in HSE06. The tests and other runs of ours that the methods' notes cite mostly used earlier builds of the programs."], "on r²SCAN+rVV10": ["Aligned by the mean electrostatic potential, HSE06's valence-band top lies 0.55 eV below r²SCAN+rVV10's, and its conduction-band bottom 0.21 eV above r²SCAN+rVV10's, whose gap is 4.76 eV with the supercell's settings. Unless it is said below, a deep level stays put while those edges move, so its depth changes by that edge's shift.", "With r²SCAN+rVV10, VASP also relaxed the states that are stable or nearly so in a larger supercell, of 200 atoms whose images lie 12.5 Å apart, and corrected them likewise. That changed their energies by −0.01 eV at +1 and −0.03 eV at 0 with the electron trapped. The results include those changes, while the structures are the first cell's. Any other charge takes the change of the nearest one that was repeated without a trapped carrier. Counting from the valence-band top, the first cell alone gave (+1/0) at 4.79 eV. Not all of that is settled.", "It isn't known whether the defect can turn negative.", "At a charge of +1, it has 6 N at 2.23 Å and 6 B at 2.30 Å. At a charge of 0 the defect has the localised electron. 40% of its orbital is on one B, with 8% on one Li nearby. The B's 3 bonds to N, of 1.43 to 1.45 Å, lengthen by 0.04 Å. The B moves 0.21 Å out of the plane of those three.", "From its element at 0 K, whatever else that would form, it costs 0.18 eV less.", "The following capture's numbers are only for information, and aren't settled, since the energy of one of its two charges isn't. At a charge of 0 the defect can capture a hole from the valence-band top, which frees 4.77 eV. The atoms then move, by 1.2 amu^½ Å in mass-weighted distance, and give 1.09 eV to phonons, so the emission peaks at 3.68 eV. That relaxation includes its change of +0.11 eV from the first supercell to the larger one in r²SCAN+rVV10. Of the first supercell's 0.98 eV, 0.13 eV is the correction for the cell's size, mostly for the ions' polarisation beyond it. The motion and its forces are only those within the cell. By the forces that set off that motion, the phonons' mean energy is 109 meV, and so the Huang–Rhys factor is 10. That makes the band 0.81 eV wide at half its height in the cold, and 0.82 eV at 300 K. The two states' parabolas cross 3.1 eV up, which is the classical barrier to capture without light. Any error in HSE06's gap passes into these energies.", "At a charge of 0 the electron is loosely trapped. In our tests such ones came out up to 1.1 eV deeper than in HSE06, so that charge's energy and levels aren't settled.", "These numbers aren't settled, and are only for information. With the Fermi level at the valence-band top, the formation energy came out at 2.12 eV at a charge of 0. A localised carrier's energy is from an orbital of the distorted cell without it, and moves with its band edge from r²SCAN to HSE06. Counted from the valence-band top, the runs put the level (+1/0) at 4.77 eV.", "N₂ is taken as no richer than at 1000 K and 1 bar, and all else is at 0 K. With the Fermi level less than 2.65 eV above the valence-band top its energy is below zero, so it would form until it had pushed the Fermi level back.", "HSE06 often makes so wide a gap too narrow, by a few tenths of an eV or, in the widest, by over 2 eV, so levels may lie further from one edge or both than is given, and one just inside the true gap may be missed. The edges' error also passes into the formation energies of charged states, and of those with a shallow or localised carrier.", "The chemical potentials rest on energies at 0 K in r²SCAN+rVV10, by our DFT code, of the elements, the host and any competing phases, each relaxed within its symmetry and searched for lower magnetic states in small cells. Those phases were picked from lists of known and predicted crystals by earlier calculations and learned potentials' estimates, so one may have been missed. Unmeasured cells that seem to be only the host with a little of the guest weren't counted.", "The potentials depend on a compound of which our lists have no measured structure. If it isn't really so stable, the defect would usually cost less."], "on HSE06": ["Our DFT code then relaxed the perfect cell and four of the defect's structures in HSE06, on the same lattice but without dispersion forces. The perfect cell's atoms hardly moved. The valence-band top is the perfect cell's highest level, moved by HSE06's step from its k-point to the true top, and the gap of 5.5 eV is HSE06's by our DFT code.", "At each structure's end our DFT code searched for a lower electronic state, with the net spin free. The atoms were held in that search, so it can miss a state that is lower only once they have moved. For the states that count it found none more than 0.03 eV lower.", "With r²SCAN+rVV10, VASP also relaxed the states that are stable or nearly so in a larger supercell, of 200 atoms whose images lie 12.5 Å apart, and corrected them likewise. That changed their energies by −0.01 eV at +1 and −0.03 eV at 0. HSE06 wasn't run in that cell, and its energies at those charges are given the same changes. Any other charge takes the change of the nearest one that was repeated without a trapped carrier. Where its own electron is spread and not trapped, that state takes the change of the one without it.", "As the Fermi level rises through the gap, the defect's charge goes from +1 to 0. (+1/0) lies 5.23 eV above the valence-band top and 0.29 eV below the conduction-band bottom. No negative state was found to be stable in the gap (but no starting structure put a second electron into the first one's distortion).", "Counting from the valence-band top, the study from r²SCAN+rVV10's energies, in the same gap, has (+1/0) at 4.77 eV. That study's energy at a charge of 0 isn't plain r²SCAN's, whose self-interaction tends to spread a carrier. The trapped electron's energy is taken from its orbital, as calculated in the same structure without that carrier. Not all of that study's levels are settled.", "At a charge of +1, it has 6 N at 2.22 Å and 6 B at 2.30 Å. At a charge of 0, with one unpaired electron and 32% of the atoms' spin on one B, it has 6 B at 2.09 to 2.35 Å and 6 N at 2.20 to 2.31 Å.", "The defect's own relaxation in HSE06 gained 0.01 eV at +1 and 0.02 eV at 0. With self-interaction taken out, the study in r²SCAN traps an electron 0.74 eV from the conduction-band bottom, at a charge of 0. Methods can differ by half an eV or more on such a carrier, even on one structure.", "At a charge of 0 the defect can capture a hole from the valence-band top, which frees 5.23 eV. The atoms then move, by 1.1 amu^½ Å in mass-weighted distance, and give 0.95 eV to phonons, so the emission peaks at 4.28 eV. That relaxation includes its change of +0.11 eV from the first supercell to the larger one in r²SCAN+rVV10. Of the first supercell's 0.84 eV, 0.13 eV is the correction for the cell's size, mostly for the ions' polarisation beyond it. The motion and its forces are only those within the cell. By the forces that set off that motion, the phonons' mean energy is 114 meV, and so the Huang–Rhys factor is 8.3. That makes the band 0.77 eV wide at half its height in the cold, and 0.78 eV at 300 K. The two states' parabolas cross 4.8 eV up, which is the classical barrier to capture without light. Any error in HSE06's gap passes into these energies. Stiff modes rule the phonons' mean energy, so the Huang–Rhys factor is a lower bound. This hybrid's light, as it's calculated here, wasn't checked against measurement.", "These further numbers aren't settled. Another state at a charge of 0 isn't counted, since a carrier has a wide orbital, which in so small a cell gains too much by exchange with itself. A state at a charge of −1 isn't counted, since a carrier is held only weakly or loosely, and a distortion that wasn't calculated might trap it. If they are counted, then by HSE06's own states, at +1, 0 and −1, (+1/0) lies 0.34 eV below the conduction-band bottom, and the uncounted state at a charge of −1 misses being stable by 0.31 eV. The energy of so spread an electron depends on the cell. At its one k-point, the perfect crystal's lowest empty level lies 0.35 eV above the conduction-band bottom, and the electron gains up to 0.15 eV by exchange with itself.", "HSE06 often makes so wide a gap too narrow, by a few tenths of an eV or, in the widest, by over 2 eV, so levels may lie further from one edge or both than is given, and one just inside the true gap may be missed."], "on DD-RSH-CAM": ["Our DFT code then relaxed the perfect cell and four of the defect's structures in DD-RSH-CAM, on the same lattice but without dispersion forces. The perfect cell's atoms hardly moved. The valence-band top is the perfect cell's highest level, moved by DD-RSH-CAM's step from its k-point to the true top, and the gap of 6.7 eV is DD-RSH-CAM's by our DFT code. DD-RSH-CAM's share of exact exchange falls from 100% at short range to 26% at long range, which is the inverse of the crystal's electronic permittivity, and is half way between at 0.3 Å.", "At each structure's end our DFT code searched for a lower electronic state, with the net spin free. The atoms were held in that search, so it can miss a state that is lower only once they have moved. For the states that count it found none more than 0.03 eV lower.", "With r²SCAN+rVV10, VASP also relaxed the states that are stable or nearly so in a larger supercell, of 200 atoms whose images lie 12.5 Å apart, and corrected them likewise. That changed their energies by −0.01 eV at +1 and −0.03 eV at 0. DD-RSH-CAM wasn't run in that cell, and its energies at those charges are given the same changes. Any other charge takes the change of the nearest one that was repeated without a trapped carrier. Where its own electron is spread and not trapped, that state takes the change of the one without it.", "As the Fermi level rises through the gap, the defect's charge goes from +1 to 0. (+1/0) lies 6.04 eV above the valence-band top and 0.69 eV below the conduction-band bottom. No negative state was found to be stable in the gap (but no starting structure put a second electron into the first one's distortion).", "Counting from the valence-band top, the study from r²SCAN+rVV10's energies, in HSE06's gap of 5.5 eV, has (+1/0) at 4.77 eV. That puts (+1/0) 0.74 eV below HSE06's conduction-band bottom. That study's energy at a charge of 0 isn't plain r²SCAN's, whose self-interaction tends to spread a carrier. The trapped electron's energy is taken from its orbital, as calculated in the same structure without that carrier. Not all of that study's levels are settled.", "At a charge of +1, it has 6 N at 2.21 Å and 6 B at 2.28 Å. At a charge of 0, with one unpaired electron and 35% of the atoms' spin on one B, it has 6 B at 2.08 to 2.34 Å and 6 N at 2.20 to 2.31 Å.", "The defect's own relaxation in DD-RSH-CAM gained 0.02 eV at +1 and 0.01 eV at 0. With self-interaction taken out, the study in r²SCAN traps an electron 0.74 eV from the conduction-band bottom, at a charge of 0. Methods can differ by half an eV or more on such a carrier, even on one structure.", "At a charge of 0 the defect can capture a hole from the valence-band top, which frees 6.04 eV. The atoms then move, by 1.2 amu^½ Å in mass-weighted distance, and give 1.10 eV to phonons, so the emission peaks at 4.94 eV. That relaxation includes its change of +0.11 eV from the first supercell to the larger one in r²SCAN+rVV10. Of the first supercell's 0.99 eV, 0.14 eV is the correction for the cell's size, mostly for the ions' polarisation beyond it. The motion and its forces are only those within the cell. By the forces that set off that motion, the phonons' mean energy is 115 meV, and so the Huang–Rhys factor is 9.5. That makes the band 0.83 eV wide at half its height in the cold, and 0.84 eV at 300 K. The two states' parabolas cross 5.6 eV up, which is the classical barrier to capture without light. Any error in DD-RSH-CAM's gap passes into these energies. Stiff modes rule the phonons' mean energy, so the Huang–Rhys factor is a lower bound. This hybrid's light, as it's calculated here, wasn't checked against measurement.", "These further numbers aren't settled. A state at a charge of −1 isn't counted, since a carrier is held only weakly or loosely, and a distortion that wasn't calculated might trap it. If it is counted, then by DD-RSH-CAM's own states, at +1, 0 and −1, (0/−1) lies 0.03 eV below the conduction-band bottom. The energy of so spread an electron depends on the cell. At its one k-point, the perfect crystal's lowest empty level lies 0.36 eV above the conduction-band bottom, and the electron gains up to 0.48 eV by exchange with itself."]}, "run_times": ["HSE06 single point, with a search for lower states, in our DFT code (96 atoms): 127 s on 8 vCPUs (AMD EPYC).", "HSE06 relaxation, with a search for lower states, in our DFT code (96 atoms): 59 s on 8 vCPUs (AMD EPYC).", "HSE06 band edges of the host in our DFT code (4 atoms): 4 s on 16 vCPUs (AMD EPYC).", "HSE06 relaxation, with a search for lower states, in our DFT code, 4 runs (97 atoms): 21 to 32 s each on one H100.", "DD-RSH-CAM single point, with a search for lower states, in our DFT code (96 atoms): 214 s on 8 vCPUs (AMD EPYC).", "DD-RSH-CAM relaxation, with a search for lower states, in our DFT code (96 atoms): 92 s on 8 vCPUs (AMD EPYC).", "DD-RSH-CAM band edges of the host in our DFT code (4 atoms): 5 s on 16 vCPUs (AMD EPYC).", "DD-RSH-CAM relaxation, with a search for lower states, in our DFT code, 4 runs (97 atoms): 22 to 68 s each on one H100.", "HSE06 single point, with a search for lower states, in our DFT code (97 atoms): 14 s on one H100.", "DD-RSH-CAM single point, with a search for lower states, in our DFT code (97 atoms): 12 s on one H100.", "HSE06 single point of a reference in our DFT code (1 atoms): 15 s on 8 vCPUs (Intel Xeon).", "r²SCAN+rVV10 single point, with a search for lower states, in our DFT code, 3 runs (96 to 97 atoms): 48 to 103 s each on 8 vCPUs (AMD EPYC, Intel Xeon).", "r²SCAN+rVV10 single point of a reference in our DFT code (1 atoms): 6 s on 8 vCPUs (Intel Xeon)."]}